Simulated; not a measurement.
{"formula": "SrCu2O3", "space_group": "Cmmm", "property": "a calculation that gave no result", "of": {"calculation": "a search for hops corrected by DFT", "settings": {"ion": "O", "by": "interstitial", "directions": 1}}, "method": {"name": "a search for hops corrected by DFT, for the crystal as relaxed in r²SCAN", "program": "UPET 0.3.1, and the DFT code"}, "notes": ["The remaining notes are on the crystal's structure and ground state.", "The measured crystal that matches it was made under high pressure, and may be only metastable at normal pressure.", "r²SCAN can choose the wrong magnetic order, or give one to a crystal that really has none."], "caution": "Some of these results are doubtful; see the notes after them.", "structure": {"cell": {"a": 3.919, "b": 11.526, "c": 3.505}, "sites": [["Sr", "2a", 0, 0, 0], ["Cu", "4j", 0, 0.3347, 0.5], ["O", "2c", 0.5, 0, 0.5], ["O", "4j", 0, 0.1703, 0.5]], "relaxed_in": "r²SCAN", "starting_structure": "a calculated one from the Materials Project"}, "ground_state": {"method": "r²SCAN", "program": "dft", "energy_above_hull_meV_per_atom": 8, "magnetic_order": "antiferromagnetic"}, "notes_on_the_results": {"notes": ["Those differ slightly, which adds to the error of any difference between the runs, and can by itself fail a check.", "No barrier is given for interstitial O, since one candidate hop's saddle wasn't reached or wasn't sought, and the learned potential's rough energy halfway along it, 0.36 eV in this supercell, leaves open that this hop gives a lower path, once 0.05 eV is allowed for that energy's error. The search ran in the learned potential PET-OMat, in a supercell of 96 atoms that repeats every 10.5 Å, with the crystal's lattice held. The interstitial is made by adding O²⁻, against a uniform background charge. As the potential relaxes it, without DFT, the interstitial can rest in several forms. Form A is at (0.00, 0.35, 0.00), with 2 Cu at 1.86 Å, 2 Sr at 2.46 Å and 8 O at 2.66 to 2.88 Å. Form B, which is 0.74 eV higher, is at (0.00, 0.48, 0.30), with 1 Cu at 1.85 Å and 1 O at 1.47 Å. Form C, which is 0.74 eV higher, is at (0.50, 0.02, 0.30), with 1 Cu at 1.85 Å and 1 O at 1.47 Å. Energies are counted from the interstitial's lowest form, and the potential's values, with the same correction for the cell's size, are in brackets. Those values, all of the potential's other figures below and the lengths of the hops come from structures that the potential relaxed and DFT didn't. The interstitial's hop calculated in r²SCAN is one from form A to form A, of 3.08 Å in the ab plane, with its saddle at 0.42 eV (0.61). The potential's own energies, on structures that it relaxed and DFT didn't, give 0.61 eV. Taken as they stand, DFT's give a path along a at 0.42 eV, which includes −0.01 eV for the cell's size, from structures that the potential relaxed and DFT didn't. That figure is at best an upper limit, and doesn't count as a value. In the supercell the potential has 0.63 eV for the saddle that limits its own easiest path, and on the same structures, with no atom moved, a second potential, MACE-MPA-0, has 0.71 eV.", "The remaining notes are on the crystal's structure and ground state.", "The crystal's relaxation began in space group Pmmn with 12 atoms in the primitive cell, and ended within 0.03 Å of the higher symmetry of space group Cmmm.", "Without a U, the gap in r²SCAN of a compound with moments on an open d shell can be several times too narrow."]}, "run_times": {"this_calculation": ["The learned potential PET-OMat, relaxations and nudged elastic bands for an interstitial's hops, then single points of the smaller cell in MACE-MPA-0 (97 atoms, at least 14 paths, minima and saddles relaxed again with 289 atoms): 4.3 h on 16 vCPUs (Intel Xeon).", "The learned potential PET-OMat, finite-difference Hessian to precondition DFT's steps, 2 runs (97 atoms): 1.7 min each on 4 vCPUs (AMD EPYC).", "r²SCAN single point (97 atoms, 1 k-point, spin-polarised, charged cell): 2.4 min on 16 vCPUs (AMD EPYC).", "r²SCAN single point, 5 runs (97 atoms, 1 k-point, spin-polarised, charged cell): 25 to 37 s each on 16 vCPUs (AMD EPYC), summing to 2.4 min.", "Together these used 71 vCPU-hours."]}}